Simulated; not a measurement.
{"formula": "GdAl2", "space_group": "Fd-3m", "property": "the elastic constants, and the bulk, shear and Young's moduli", "method": {"name": "small strains, starting from the crystal as relaxed in rev-vdW-DF2", "program": "VASP 6.6.1", "run_in": "rev-vdW-DF2", "as_run": ["VASP strained the relaxed crystal, in rev-vdW-DF2."], "in_general": "The cell is strained slightly along each independent direction, its atoms are relaxed, and the elastic constants are read from the stresses, in the ground state's own method and magnetic order. The moduli are Hill's means for a dense polycrystal at 0 K. They say how a perfect crystal gives at first, and nothing of when it yields or breaks. Our DFT code, VASP or ABINIT gives the forces and stresses, and our own scripts fit the constants to them. Outside our DFT code they also relax the atoms, and they correct VASP's stress for its cutoff."}, "notes": ["VASP strained the relaxed crystal, in rev-vdW-DF2."], "structure": {"origin_choice": 2, "cell": {"a": 7.877}, "sites": [["Gd", "8a", 0.125, 0.125, 0.125], ["Al", "16d", 0.5, 0.5, 0.5]], "relaxed_in": "rev-vdW-DF2", "starting_structure": "a calculated one from the Materials Project"}, "values": {"bulk_modulus_in_GPa": 78, "shear_modulus_in_GPa": 61, "Young's_modulus_in_GPa": 145}, "notes_on_the_results": {"notes": ["Elastic constants in GPa (atoms relaxed under strains of about 2%): C₁₁ = 165, C₁₂ = 33.7, C₄₄ = 58.2.", "A polycrystal, by Hill's mean: bulk modulus 77.6 GPa, shear modulus 61.1 GPa, Young's modulus 145 GPa, Poisson's ratio 0.19."]}, "run_times": {"this_calculation": ["The learned potential PET-OMat, finite-difference Hessian to precondition DFT's relaxation, 3 runs (6 atoms): 1 to 7 s each on 4 vCPUs (Intel Xeon), summing to 14 s.", "VASP, rev-vdW-DF2 relaxation in a fixed cell for the elastic constants, 3 runs (6 atoms, 12×12×12 k-mesh, spin-polarised): from 2.5 min (1 step) to 9.4 min (2 steps) on 16 vCPUs (AMD EPYC), summing to 21 min.", "Together these used 5.6 vCPU-hours."]}}